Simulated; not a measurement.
{"film": "amorphous TiSi₂O₆", "guest": "Ir", "charge": "+1", "method": "Plane-wave PAW DFT in our DFT code, at Γ, in fixed periodic cells with one added atom of the guest. Many starts were proposed by a learned potential, and r²SCAN found every structure here, with a cutoff of 330 eV, coarse grids and a held total spin. Energies are single points at those structures, with a free spin and the program's search for lower electronic states, in r²SCAN, r²SCAN+rVV10 and PBEsol at 570 eV, and in HSE06 and DD-PBE0 at 510 eV. (The cutoffs are smooth, and the program's warnings quote their upper ends, 10% higher.) Another method may prefer another site, spin or path than r²SCAN's. DD-PBE0 is PBE0 with 1/ε∞ of exact exchange, here 0.37. A full shell with a wide gap was tested for a magnetic state only in r²SCAN. There is no spin–orbit coupling, and no thermal or zero-point term. A cell's highest filled and lowest empty Kohn–Sham levels are given where they lie at the guest, shifted for its images, which can put them outside the gap.", "cells": "The film is modelled by 5 periodic cells, with no surface, which were chosen from 8 for a low energy and a wide gap. They were quenched from the melt, with springs to keep hot anions from pairing: 3 by the learned potential NEP89, under 1 GPa, at a median of about 10 K/ps and 2 by the learned potential PET-MAD-S 1.6 at a median of about 300 K/ps. The learned potential PET-MAD-S 1.6 then annealed each briefly and kept whichever of 210 or more local disturbances lowered it, and r²SCAN+rVV10 relaxed it to zero stress. This record uses 2 of them.", "check_against_measurements": "This film and charge haven't been checked. In the method's main check, which it missed, singly charged ions' barriers in SiO₂ and As₂Se₃ were about a quarter too low. Six looser comparisons were from 56% too low to 31% too high, and four disputed or doubtful measurements were missed by factors of 2 to 9.", "known_errors": "Cells' barriers scatter by a median 21% of their mean. A missed chain leaves a barrier too high, and a missed site too low. Searched twice as hard from another seed, 11 barriers under 2.8 eV moved by a mean of 7% (37% at worst). Higher ones are usually too high: 11 moved by a mean of 12% (39% at worst), mostly downwards. The RPA, at r²SCAN's structures, differed from 113 full shells' barriers by a mean of 4%, and VASP's r²SCAN from 14 barriers by 1%. In cells four times as large, 9 barriers at charge +1 moved by a mean of 1.4%, and 3 other saddles weren't found again. Real films have rarer and deeper traps, and other defects, than a few small cells do.", "film_alone": {"atoms_in_a_cell": {"O": 72, "Si": 24, "Ti": 12}, "density_g_per_cm3": 2.47, "r²SCAN_permittivity_at_Γ_as_a_median_of_three_cells": {"static": 5.7, "optical": 2.7}, "gap_at_Γ_eV": {"r²SCAN": 3.78, "r²SCAN+rVV10": 3.78, "PBEsol": 3.38, "HSE06": 5.08, "DD-PBE0": 7.1}}, "definitions": "A cell's barrier is the highest top on the lowest chain of hops found that takes the guest from its lowest site to a site at least 10 Å away, and counts from the lowest site. The search, in r²SCAN, pulled the guest from the low sites in many directions, ran elastic bands between some of them, converged the saddles that mattered, and relaxed to both sides of each. The other methods were run only at the first site and r²SCAN's one or two highest tops, so they can miss their own highest. It's that atom's own barrier, with no field and no other defect. The charge is the whole cell's, and the barrier has no correction for its images. The film's strain energy is that of its atoms as they stand, with the guest taken away, over the untouched film. Its lasting change compares the last site with the first, each emptied and relaxed. Two of the film's atoms count as bonded up to 0.33 Å over their covalent radii's sum, unless both are Si, Ge, B or P and they share two or more N, O or C neighbours. A bond is listed as broken or made only if their distance also changes by over 0.5 Å, and a metal's contacts with metals, Si or Ge aren't listed.", "this_charge's_mean_energy_over_the_stablest_at_mid-gap_eV": {"r²SCAN": 0.0, "HSE06": 0.02}, "mean_barrier_eV": {"r²SCAN": 2.17, "r²SCAN+rVV10": 2.19, "PBEsol": 2.35, "HSE06": 2.25, "DD-PBE0": 2.31}, "methods_spread_percent_of_r²SCAN's": 8, "methods_agree_on_the_cells'_order": false, "rates": {"about": "log₁₀ of the rate a second of such a move, from each method's mean barrier, with an assumed prefactor of 10¹³ a second, no field, and the film and the charge unchanged. An error of 0.2 eV is 1.5 powers of ten at 400 °C.", "100 °C": {"r²SCAN": -16.3, "r²SCAN+rVV10": -16.6, "PBEsol": -18.7, "HSE06": -17.4, "DD-PBE0": -18.2, "r²SCAN's_slowest_and_fastest_cells": [-16.9, -15.8]}, "400 °C": {"r²SCAN": -3.2, "r²SCAN+rVV10": -3.4, "PBEsol": -4.6, "HSE06": -3.8, "DD-PBE0": -4.3, "r²SCAN's_slowest_and_fastest_cells": [-3.6, -2.9]}}, "by_cell": {"cell 1": {"search": "10 paths that a learned potential proposed, 327 pulls and 17 bands met 253 sites and 58 converged saddles, in 13,828 force calls, of which the last 3,979 gained little or nothing.", "barrier_eV": {"r²SCAN": 2.22, "r²SCAN+rVV10": 2.25, "PBEsol": 2.58, "HSE06": 2.2, "DD-PBE0": 2.23}, "r²SCAN": {"lowest_site": {"film's_bonds_changed": {"made": {"Ti–O": 2}}, "neighbours_Å": "O 1.99, O 2.00, O 2.08, O 2.08, Ti 2.47", "guest's_Bader_charge_e": 0.68, "cell's_moment_μB": 0, "highest_filled_level": {"over_the_film's_valence_edge_eV": 1.33, "share_on_the_guest": 0.66}, "film's_strain_energy_eV": 2.71, "atoms_within_3.6_Å_of_the_guest_xyz": "O -0.06 -1.76 0.95; O 0.48 1.60 -1.11; O -1.28 -0.77 -1.44; O 0.95 1.07 1.51; Ti -0.43 2.31 0.77; Ti -2.43 0.75 -1.06; Si 2.07 1.69 -1.51; O -2.01 2.35 -0.23; Si -0.54 -1.80 -2.50; O 0.34 -2.75 -1.49; Si 0.25 -3.14 0.08; O 2.88 0.31 -1.41; Ti -1.55 -2.22 2.05; Si 1.98 0.76 2.75"}, "highest_top": {"distance_from_the_lowest_site_Å": 9.6, "film's_bonds_changed_since_then": {"broken": {"Ti–O": 1}}, "neighbours_Å": "O 2.06, O 2.08, O 2.17, O 2.41, Ti 2.51", "guest's_Bader_charge_e": 0.74, "cell's_moment_μB": 0.0, "guest's_Hirshfeld_moment_μB": 0.01, "highest_filled_level": {"over_the_film's_valence_edge_eV": 1.83, "share_on_the_guest": 0.74}, "film's_strain_energy_eV": 1.75, "atoms_within_3.6_Å_of_the_guest_xyz": "O -0.33 -0.36 2.00; O -2.02 -0.48 -0.21; O 2.15 0.25 -0.11; O 0.33 1.87 -1.49; Ti -1.50 -1.58 1.26; O 0.74 -0.57 -2.65; O -0.77 2.58 0.87; O 1.15 -2.63 -0.92; Si -0.74 2.87 -0.71; Si 0.60 -2.16 -2.38; O 2.21 -0.74 2.33; Ti 2.56 1.86 -1.03; Si 3.15 -0.15 1.21; O -0.84 -3.19 0.82; Ti 0.39 1.11 -3.25; Ti 0.97 0.27 3.32"}, "hops": [{"top_eV": 1.94, "neighbours_at_the_top_Å": "O 1.96, O 2.04, O 2.04, Ti 2.52", "next_site_eV": 0.45, "neighbours_there_Å": "O 1.99, O 2.06, O 2.10, O 2.12", "guest_moves_Å": 3.3, "film's_largest_move_Å": 1.5, "lesser_sites_passed": 4}, {"top_eV": 1.49, "neighbours_at_the_top_Å": "O 2.01, O 2.03, O 2.05, O 2.33, O 2.57", "next_site_eV": 0.35, "neighbours_there_Å": "O 1.94, O 2.00, O 2.03, O 2.17, Ti 2.33, O 2.55", "guest_moves_Å": 1.7, "film's_largest_move_Å": 0.9, "lesser_sites_passed": 2}, {"top_eV": 1.48, "neighbours_at_the_top_Å": "O 1.85, O 1.97, O 2.07, O 2.37, Ti 2.50", "next_site_eV": 0.08, "neighbours_there_Å": "O 1.96, O 1.99, O 2.00, O 2.25", "guest_moves_Å": 1.7, "film's_largest_move_Å": 1.1, "lesser_sites_passed": 3}, {"top_eV": 2.0, "neighbours_at_the_top_Å": "O 1.89, O 1.96, O 2.11, Ti 2.45", "next_site_eV": 0.31, "neighbours_there_Å": "O 1.94, O 1.97, O 2.07, O 2.11, Ti 2.54", "guest_moves_Å": 1.5, "film's_largest_move_Å": 1.6}, {"top_eV": 2.21, "neighbours_at_the_top_Å": "O 1.82, O 1.95, Ti 2.51", "next_site_eV": 0.98, "neighbours_there_Å": "O 2.04, O 2.09, O 2.15, O 2.60", "guest_moves_Å": 4.2, "film's_largest_move_Å": 1.8, "lesser_sites_passed": 8}, {"top_eV": 2.22, "neighbours_at_the_top_Å": "O 2.06, O 2.08, O 2.17, O 2.41, Ti 2.51", "next_site_eV": 1.05, "neighbours_there_Å": "O 2.01, O 2.04, O 2.13, O 2.21, Ti 2.40", "guest_moves_Å": 3.2, "film's_largest_move_Å": 1.1, "lesser_sites_passed": 7}], "film's_bonds_changed_at_the_end": {"broken": {"Ti–O": 2}}, "lasting_change_in_the_film_eV": 0.0}}, "cell 2": {"search": "243 pulls and 10 bands met 170 sites and 33 converged saddles, in 9,701 force calls, of which the last 4,479 gained little or nothing.", "barrier_eV": {"r²SCAN": 2.13, "r²SCAN+rVV10": 2.13, "PBEsol": 2.13, "HSE06": 2.29, "DD-PBE0": 2.39}, "r²SCAN": {"lowest_site": {"film's_bonds_changed": "none", "neighbours_Å": "O 1.99, O 2.03, O 2.11, O 2.17, Ti 2.47", "guest's_Bader_charge_e": 0.67, "cell's_moment_μB": 0, "highest_filled_level": {"over_the_film's_valence_edge_eV": 1.12, "share_on_the_guest": 0.72}, "lowest_empty_level": {"over_the_film's_valence_edge_eV": 3.02, "share_on_the_guest": 0.03}, "film's_strain_energy_eV": 1.46, "atoms_within_3.6_Å_of_the_guest_xyz": "O 0.85 -1.76 0.40; O 1.91 0.43 -0.53; O -0.71 1.94 -0.44; O -1.72 -1.33 -0.10; Ti 1.56 -1.31 -1.39; Ti 1.13 2.04 -1.01; O 0.00 -2.21 -2.12; Si -1.44 -2.46 -1.35; Si -2.68 -1.41 1.27; Ti 1.96 -2.09 1.86; O -3.07 0.10 1.59; Si -1.99 2.98 -0.26"}, "highest_top": {"distance_from_the_lowest_site_Å": 5.4, "film's_bonds_changed_since_then": "none", "neighbours_Å": "O 2.02, O 2.12, O 2.15, Ti 2.57, O 2.61", "guest's_Bader_charge_e": 0.59, "cell's_moment_μB": 0, "highest_filled_level": {"over_the_film's_valence_edge_eV": 1.25, "share_on_the_guest": 0.75}, "lowest_empty_level": {"over_the_film's_valence_edge_eV": 2.74, "share_on_the_guest": 0.44}, "film's_strain_energy_eV": 2.37, "atoms_within_3.6_Å_of_the_guest_xyz": "O 1.14 0.89 -1.41; O 1.15 -1.54 0.89; O -1.57 0.83 -1.21; Ti -0.70 -2.36 0.74; O -2.13 -1.50 -0.06; O -0.95 -1.23 2.22; Si -2.76 -0.05 -0.42; Ti -0.34 1.37 -2.51; Ti 1.76 2.33 -0.23; Si 2.64 -1.75 0.25; O -3.02 0.89 0.87; O 2.31 -1.96 -1.29; O 3.44 -0.34 0.36; O 1.86 2.52 1.56; O 0.47 3.51 -0.61"}, "hops": [{"top_eV": 1.54, "neighbours_at_the_top_Å": "O 1.99, O 1.99, O 2.52, O 2.52", "next_site_eV": 0.27, "neighbours_there_Å": "O 2.06, O 2.07, O 2.14, O 2.19", "guest_moves_Å": 2.5, "film's_largest_move_Å": 0.5, "lesser_sites_passed": 1}, {"top_eV": 1.33, "neighbours_at_the_top_Å": "O 2.01, O 2.06, O 2.07, O 2.60", "next_site_eV": 0.31, "neighbours_there_Å": "O 2.00, O 2.04, O 2.14, O 2.17, Ti 2.52", "guest_moves_Å": 1.4, "film's_largest_move_Å": 1.1}, {"top_eV": 2.13, "neighbours_at_the_top_Å": "O 2.02, O 2.12, O 2.15, Ti 2.57, O 2.61", "next_site_eV": 0.61, "neighbours_there_Å": "O 2.06, O 2.09, O 2.13, O 2.21, Ti 2.41", "guest_moves_Å": 3.1, "film's_largest_move_Å": 0.7, "lesser_sites_passed": 6}, {"top_eV": 1.56, "neighbours_at_the_top_Å": "O 2.01, O 2.05, O 2.14, Ti 2.52", "next_site_eV": 0.43, "neighbours_there_Å": "O 2.02, O 2.05, O 2.17, O 2.19, Ti 2.42", "guest_moves_Å": 2.4, "film's_largest_move_Å": 0.9, "lesser_sites_passed": 3}, {"top_eV": 1.43, "neighbours_at_the_top_Å": "O 2.03, O 2.07, O 2.12", "next_site_eV": 0.59, "neighbours_there_Å": "O 2.06, O 2.08, O 2.12, O 2.18, Ti 2.46, Ti 3.22", "guest_moves_Å": 2.2, "film's_largest_move_Å": 1.0, "lesser_sites_passed": 3}, {"top_eV": 1.45, "neighbours_at_the_top_Å": "O 2.00, O 2.09, O 2.15, O 2.41, Ti 2.70", "next_site_eV": 1.13, "neighbours_there_Å": "O 2.03, O 2.09, O 2.13, O 2.15", "guest_moves_Å": 0.9, "film's_largest_move_Å": 1.5}], "film's_bonds_changed_at_the_end": "none", "lasting_change_in_the_film_eV": 0.0}}}, "doubts": ["Some of these results are doubtful; see the notes after them."], "notes_on_the_results": {"doubts": ["In the single step over the highest top in cell 1, one of the film's atoms moves 1.0 Å, and the guest only 0.5 Å. That may be what frees the guest, or a lower chain may avoid it."]}, "run_times": ["further relaxations at one charge, in r²SCAN at the searches' cutoff, in our DFT code, 2 runs (109 atoms): 98 to 135 s each on one H100.", "a stretch of the search for hops, in r²SCAN at the searches' cutoff, in our DFT code, 3 runs (109 atoms): 431 to 1,208 s each on one H100.", "searches for saddles and their ends with a learned potential, and not DFT, 2 runs (109 atoms): 752 to 835 s each on one shared H100.", "saddles from proposed paths, in r²SCAN at the searches' cutoff, in our DFT code (109 atoms): 302 s on one H100.", "bands that could complete a lower chain, in r²SCAN at the searches' cutoff, in our DFT code, 2 runs (109 atoms): 42 to 79 s each on one H100.", "single points in r²SCAN, with the search for lower states, in our DFT code, 7 runs (108 to 109 atoms): 157 to 1,680 s each on 8 vCPUs (AMD EPYC 9755).", "single points in r²SCAN, then r²SCAN+rVV10, then PBEsol, with the search for lower states, in our DFT code, 5 runs (109 atoms): 375 to 1,170 s each on 8 vCPUs (AMD EPYC 9755).", "single points in HSE06, then DD-PBE0, with the search for lower states, in our DFT code, 5 runs (109 atoms): 38 to 113 s each on one H100.", "relaxations of the film with the guest taken out, in r²SCAN at the searches' cutoff, in our DFT code, 2 runs (108 atoms): 217 to 225 s each on 4 vCPUs (AMD EPYC 9755)."]}